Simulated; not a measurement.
{"formula": "U2Co2In", "space_group": "P4/mbm", "property": "a calculation that gave no result", "of": {"calculation": "a slab", "settings": {"faces": 3, "most_electrons": 2100, "hybrid_electrons": 1200, "states": true, "thickness": 12, "hybrid": false}, "face": "(1 0 0)", "cut": "2 of 2"}, "method": {"name": "a slab, for the crystal as relaxed in r²SCAN", "program": "dft"}, "notes": ["The remaining notes are on the crystal's structure and ground state.", "r²SCAN puts the magnetic metals Cr, Fe and Co too low in energy beside many of their compounds, so one that has been made can seem unstable, most of all where that element is among its competing phases.", "A partly filled 5f shell has several states in r²SCAN, and a calculation can end in one that is up to 0.1 eV per atom above the lowest, with another gap and another ranking of the magnetic orders. In our tests, r²SCAN's volumes for metals with moments on uranium ran from 4% too small to 7% too large.", "DFT can miss strong correlation in the 5f bands of uranium, so the real states at the Fermi level may be quite different.", "r²SCAN can give a metal moments that are too large, or that the real one lacks, and can choose the wrong order."], "caution": "Some of these results are doubtful; see the notes after them.", "structure": {"cell": {"a": 7.436, "c": 3.39}, "sites": [["U", "4g", 0.1625, 0.6625, 0], ["Co", "4h", 0.3615, 0.8615, 0.5], ["In", "2b", 0, 0, 0.5]], "relaxed_in": "r²SCAN", "starting_structure": "a calculated one from the Materials Project"}, "ground_state": {"method": "r²SCAN", "program": "dft", "energy_above_hull_meV_per_atom": 97, "magnetic_order": "ferrimagnetic"}, "notes_on_the_results": {"notes": ["Those differ slightly, which adds to the error of any difference between the runs, and can by itself fail a check.", "The slab of (1 0 0) gave no values. A run needed more time or memory than it was given.", "The remaining notes are on the crystal's structure and ground state.", "The ground state's moments on uranium are the spins alone, without the orbital moments that spin–orbit coupling brings. The real moments on uranium, and their order, may be quite different, and in many such metals they vanish."]}, "run_times": {"this_calculation": ["The learned potential PET-OMat, first guess at the structure, which DFT may not use (10 atoms): 16 s on 4 vCPUs (Intel Xeon).", "The learned potential PET-OMat, screening and relaxations of candidate slabs, 3 runs (at most 96 atoms): from 64 s (1 face) to 3.2 min (10 faces) on 16 vCPUs (AMD EPYC), summing to 5.8 min.", "r²SCAN relaxation in a fixed cell (50 atoms, 20 k-points, spin-polarised, cell with vacuum, 10 steps): 12 min on 16 vCPUs (Intel Xeon).", "r²SCAN single point, 4 runs (spin-polarised): from 26 s (10 atoms, 1,152 k-points) to 8.9 min (50 atoms, 48 k-points, cell with vacuum) on 16 vCPUs, summing to 12 min.", "r²SCAN relaxation in a fixed cell, 3 runs (20 atoms, spin-polarised, cell with vacuum): from 21 min (55 k-points, 6 steps) to 47 min (44 k-points, 8 steps) on 16 vCPUs (Intel Xeon), summing to 96 min.", "r²SCAN single point (20 atoms, 128 k-points, spin-polarised, cell with vacuum): 15 min on 32 vCPUs (Intel Xeon).", "r²SCAN single point, 2 runs (20 atoms, 96 k-points, spin-polarised, cell with vacuum): 6.9 to 36 min each on 16 vCPUs.", "r²SCAN relaxation in a fixed cell, with its SCF unconverged, 2 runs (40 atoms, 33 k-points, spin-polarised, cell with vacuum): 29 min and 2.8 h (4 steps) on 16 vCPUs (Intel Xeon).", "r²SCAN relaxation in a fixed cell, out of memory (40 atoms, 33 k-points, spin-polarised, cell with vacuum): 2 s on 32 vCPUs (Intel Xeon).", "r²SCAN relaxation in a fixed cell, unfinished (40 atoms, 22 k-points, spin-polarised, cell with vacuum): 5.0 h on 16 vCPUs (Intel Xeon).", "Together these used 186 vCPU-hours."]}}